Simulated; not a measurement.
{"formula": "C13H15ClN2O", "space_group": "P2_1", "property": "Bader charges", "method": {"name": "r²SCAN+rVV10, with Bader's analysis of the density", "program": "our DFT code", "known_error": "In our tests on over 100 crystals, our DFT code's and VASP's mean charges of an element differed by 0.01 e in the median, and by about 0.3 e at most, in perchlorates, where our DFT code's match a calculation with all the electrons."}, "notes": ["Sites are numbered by element in the order of the structure's list, and are given only where an element's atoms differ by 0.05 e or more.", "A Bader charge is not an oxidation state: in a salt it's usually smaller, and in an alloy it also counts how the atoms share the space.", "Our own script averages the atoms' charges, and gives any maximum of the density on a bond between two like atoms of a non-metal or metalloid to those atoms.", "The remaining notes are on the crystal's structure and ground state.", "In a crystal of molecules, the gap in r²SCAN+rVV10 was typically 35 to 45% narrower than by G₀W₀ in our tests."], "structure": {"cell": {"a": 8.603, "b": 6.962, "c": 9.528, "beta": 94.45}, "sites": [["C", "2a", 0.015, 0, 0.1721], ["C", "2a", 0.0356, 0.138, 0.626], ["C", "2a", 0.0672, 0.1572, 0.785], ["C", "2a", 0.12, 0.3575, 0.8357], ["C", "2a", 0.3113, 0.3596, 0.2717], ["C", "2a", 0.3413, 0.3134, 0.0143], ["C", "2a", 0.3679, 0.8109, 0.6714], ["C", "2a", 0.3767, 0.3797, 0.4071], ["C", "2a", 0.395, 0.7578, 0.0446], ["C", "2a", 0.4032, 0.3184, 0.1593], ["C", "2a", 0.4331, 0.7949, 0.8114], ["C", "2a", 0.4479, 0.2808, 0.9137], ["C", "2a", 0.4621, 0.8545, 0.5663], ["H", "2a", 0.0003, -0.0088, 0.5983], ["H", "2a", 0.037, 0.6191, 0.1615], ["H", "2a", 0.0571, 0.734, 0.416], ["H", "2a", 0.0832, 0.9824, 0.2731], ["H", "2a", 0.092, 0.964, 0.0887], ["H", "2a", 0.1455, 0.7091, 0.8728], ["H", "2a", 0.1109, 0.3232, 0.0534], ["H", "2a", 0.1406, 0.1689, 0.5721], ["H", "2a", 0.1573, 0.0545, 0.8223], ["H", "2a", 0.2082, 0.4129, 0.7691], ["H", "2a", 0.1864, 0.3769, 0.2524], ["H", "2a", 0.2431, 0.7928, 0.6505], ["H", "2a", 0.3061, 0.4166, 0.4924], ["H", "2a", 0.3141, 0.7296, 0.1243], ["H", "2a", 0.4113, 0.2711, 0.8029], ["O", "2a", 0.0316, 0.695, 0.84], ["N", "2a", 0.1891, 0.3509, 0.9802], ["N", "2a", 0.3333, 0.7636, 0.9132], ["Cl", "2a", 0.3805, 0.8814, 0.3952]], "relaxed_in": "r²SCAN+rVV10", "starting_structure": "a measured one from the Crystallography Open Database"}, "values": {"mean_charges_e": {"C": 0.2, "H": 0.1, "O": -1.22, "N": -1.31, "Cl": -0.26}, "charges_of_unlike_sites_e": {"C1": 0.53, "C2": -0.02, "C3": 0.02, "C4": 0.39, "C5": -0.03, "C6": 0.52, "C7": 0.01, "C8": 0.02, "C9": 0.59, "C10": -0.01, "C11": 0.52, "C12": -0.01, "C13": 0.03, "H1": 0.01, "H2": 0.0, "H3": 0.01, "H4": 0.02, "H5": 0.01, "H6": 0.63, "H7": 0.48, "H8": 0.0, "H9": 0.03, "H10": 0.02, "H11": 0.08, "H12": 0.08, "H13": 0.06, "H14": 0.05, "H15": 0.06}, "mean_basin_volumes_Å3": {"C": 9.3, "H": 6.0, "O": 15.5, "N": 13.0, "Cl": 29.0}}, "ground_state": {"method": "r²SCAN+rVV10", "program": "our DFT code", "energy_above_hull_meV_per_atom": 192, "magnetic_order": "none"}, "run_times": {"this_property": ["Our DFT code, r²SCAN+rVV10 single point with Bader charges (64 atoms, 72 k-points): 37 s on 16 vCPUs (AMD EPYC)."]}}